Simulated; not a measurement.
{"formula": "C26H16CuN4O4", "space_group": "P-1", "property": "refractive index and optical absorption", "method": {"name": "r²SCAN+rVV10 by independent particles, moved to HSE06's gap, without excitons, local fields, phonons or spin–orbit coupling", "program": "dft", "known_error": "We have no test on magnets, and in our tests on 54 other crystals with direct gaps over 1.2 eV, it missed the refractive index measured below the gap by 3% on average."}, "notes": ["In a magnet one shift for all transitions is crude, and those within an ion's own shell, which colour many such crystals, are missing. Local fields would lower the index and the absorption most for light polarised perpendicular to its chains.", "The onsets share the error of HSE06's gap. In our tests on nine magnetic oxides of copper, HSE06's gap was always wider than the measured one, by 1.4 eV on average.", "The remaining notes are on the crystal's structure and ground state.", "r²SCAN binds monovalent Cu in oxides too weakly against divalent Cu and the metal, by about 0.1 eV for each Cu atom in our test against measurement. So it makes Cu₂O unstable against CuO and Cu, though the real one is stable.", "Without a U, the gap in r²SCAN+rVV10 of a compound with moments on an open d shell can be several times too narrow.", "r²SCAN+rVV10 can choose the wrong magnetic order, or give one to a crystal that really has none."], "caution": "Some of these results are doubtful; see the notes after them.", "values": {"refractive_index_at_long_wavelengths": 1.79, "electronic_permittivity": 3.19, "refractive_index_at_589_nm": 1.83, "refractive_index_at_589_nm_by_polarisation": {"at 38° from a": 1.67, "at 12° from b": 1.77, "at 45° from c": 2.03}, "birefringence_at_long_wavelengths": 0.325, "birefringence_at_589_nm": 0.359, "abbe_number": 23, "onset_of_direct_absorption_at_1_per_μm_eV": 4.28, "onset_above_band_gap_eV": 0.92, "onset_of_direct_absorption_at_10_per_μm_eV": 4.92, "direct_absorption_at_589_nm_per_μm": 0, "efficiency_of_an_ideal_solar_cell_0.5_μm_thick_by_direct_absorption_percent": 0.1}, "structure": {"cell": {"a": 5.064, "b": 9.127, "c": 12.045, "alpha": 106.39, "beta": 85.09, "gamma": 99.7}, "sites": [["N", "2i", 0.1847, 0.5709, 0.2854], ["N", "2i", 0.2006, 0.8229, 0.9953], ["H", "2i", 0.0353, 0.3282, 0.133], ["H", "2i", -0.0555, 0.0766, 0.4485], ["H", "2i", 0.1645, 0.4468, 0.8608], ["H", "2i", 0.1816, 0.5944, 0.5772], ["H", "2i", 0.2112, 0.1933, 0.6259], ["H", "2i", 0.3221, 0.2604, 0.8683], ["H", "2i", 0.4472, 0.7181, 0.752], ["H", "2i", 0.4651, 0.9518, 0.1218], ["Cu", "1a", 0, 0, 0], ["C", "2i", 0.0787, 0.0873, 0.2323], ["C", "2i", 0.1248, 0.6823, 0.9238], ["C", "2i", 0.1375, 0.1472, 0.4449], ["C", "2i", 0.2402, 0.5547, 0.9217], ["C", "2i", 0.2355, 0.1696, 0.3383], ["C", "2i", 0.3137, 0.6263, 0.3657], ["C", "2i", 0.2841, 0.2134, 0.5434], ["C", "2i", 0.3718, 0.6675, 0.5716], ["C", "2i", 0.4001, 0.8378, 0.0662], ["C", "2i", 0.4686, 0.6942, 0.4654], ["C", "2i", 0.4408, 0.5676, 0.998], ["C", "2i", 0.4786, 0.2851, 0.9295], ["C", "2i", 0.4801, 0.2638, 0.3309], ["O", "2i", 0.1242, 0.0072, 0.7622], ["O", "2i", 0.1778, 0.1213, 0.1389]], "relaxed_in": "r²SCAN+rVV10", "starting_structure": "a measured one from the Crystallography Open Database"}, "ground_state": {"method": "r²SCAN+rVV10", "program": "dft", "energy_above_hull_meV_per_atom": 253, "magnetic_order": "ferromagnetic", "kind_of_order_is_decided_in_this_method": false}, "notes_on_the_results": {"notes": ["Every transition is moved up by 1.53 eV, which makes the least direct gap 3.39 eV, as in HSE06. The band gap in HSE06 is 3.36 eV, and without phonons nothing is absorbed between the two.", "The transition across r²SCAN+rVV10's least direct gap, at Γ, is forbidden or nearly so: its Kane energy 2|p|²/m is under 0.01 eV. The first transition at that point whose mean Kane energy is 1 eV or more lies 1.31 eV higher.", "Direct absorption that is under 1 per μm, but can still matter in a thick piece, begins at the least direct gap of 3.39 eV.", "Some polarisation reaches 1 per μm at 4.25 eV, but from 4.36 to 4.55 eV none does, and only at 4.81 eV do they all. The first polarisation lies at 42° from c and the last at 36° from c, 61° apart. In between, the strongest absorption falls back to 0.65 per μm, at 4.40 eV.", "Up to 10 eV, the mean ε₂, smoothed, has peaks of 8.6 at 5.7 eV and 3.2 at 6.8 eV.", "A weaker band lies below the main absorption, and the onset at 1 per μm may be either's.", "The remaining notes are on the crystal's structure and ground state.", "The crystal's relaxation moved far from the starting structure.", "Its volume ends 7% smaller than in the measured structure from which it began. The calculation leaves out thermal and zero-point expansion.", "The magnetic order is undecided, since the lowest states are too close to rank with confidence."]}, "run_times": {"this_property": ["HSE06 single point with band energies (51 atoms, 16 k-points, bands at 4 k-points, spin-polarised): 51 s on 32 vCPUs (AMD EPYC).", "r²SCAN+rVV10 single point with independent-particle optics, 2 runs (51 atoms, 96 k-points, spin-polarised): 2.3 min (1 k-point for the optics, 67 empty bands) and 37 min (126 empty bands) on 16 vCPUs (AMD EPYC).", "Together these used 11 vCPU-hours."]}}